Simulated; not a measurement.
{"step": "CN* → C* + N*", "face": "Mo(111)", "about": "Part of a network of reactions for the thermal atomic layer deposition of Mo on itself. The slab was cut from the crystal at rev-vdW-DF2's lattice (a = 3.149 Å), and is 9.7 Å thick, with its lowest 50% of atoms held. In rev-vdW-DF2 its surface energy is 8% above that of the lowest face that was tried, (110). In rev-vdW-DF2's tests of this slab with Cl, CO and an adatom, a finer k-mesh than the energies' moved an energy of adsorption by up to 0.03 eV (1.5%), a wider cell (where the site was the same) by 0.010 eV (0.6%), and more held layers by 0.06 eV (3.7%), where the percentages are of those energies' mean size.", "method": "Plane-wave PAW DFT in our DFT code. rev-vdW-DF2 made the structures and vibrations, from starts that learned potentials proposed, and r²SCAN+rVV10, optB88-vdW and RPBE are single points on those structures. optB88-vdW is close kin to rev-vdW-DF2, so their agreement shows little, and RPBE has no dispersion, so it binds large fragments too weakly. A star marks what is adsorbed. Each fragment is alone in its cell on a clean face, where a film that grows is crowded and rough. Energies are electronic, with no zero-point energy unless they say so. The slab is Mo84, with its lowest 42 atoms held, in a cell of 1.20 nm² by 25 Å, with a dipole correction. Its k-mesh is 2×2 shifted for structures and 3×3 shifted for energies, which are extrapolated from a Gaussian smearing of 0.2 eV. Each energy had a search for lower electronic states. rev-vdW-DF2's also tested for a magnet, and the other methods have spin only where it found one. Wavenumbers are with the slab held still, so by the reduced mass the stretch of a bond to one of its atoms is too low, by up to about half where that atom is much the lighter. Reactants and products are each at their lowest found, and apart, from runs that aren't among those timed here. Atoms count as bonded within 1.22 times the sum of their covalent radii plus 0.1 Å, and hollows of different stacking aren't told apart.", "search": "The learned potential PET-MAD began 18 scans and 40 guesses with the bonds half made, and refined the lowest, which it also tried at 24 other places. Another learned potential climbed from 32 copies of the lowest tops. DFT tried 1 of the lowest paths, and a lower one may exist. Moves between sites and conformers are taken to be faster than the step. One calculator jumped between all these structures, which is the likely cause of any warning on its trajectory's energy.", "known_errors": ["Against 15 barriers of small molecules on Ru, Rh, Ir and NiAl, derived from measurements (three are those of functionals that match molecular beams, one of them RPBE), the mean absolute error was 0.41 eV (46% of the mean size) in rev-vdW-DF2, 0.50 (55%) in r²SCAN+rVV10, 0.35 (39%) in optB88-vdW and 0.16 (18%) in RPBE. On average rev-vdW-DF2 put the 7 from the gas 0.56 eV (77%) too low, the 5 splittings on the surface 0.29 eV (31%) too low and the 3 recombinations 0.28 eV (22%) too high. In rev-vdW-DF2, 29 differences between them of over 0.2 eV (0.87 on average) were 58% off, and 86% had the right sign. So rev-vdW-DF2 missed our pass mark (0.2 eV and 25%, with differences under 50% off and 85% right in sign). RPBE met it. Trends between faces are barely tested. No measured case had a halogen, a precursor or a large ligand, or was on Mo or a silicide.", "A random 162 steps were searched again on PET-MAD alone, about three times as hard and from another seed. In rev-vdW-DF2 its top was over 0.1 eV lower (about 14% of a typical barrier) in 24, and that much higher in 11. Only 10 of the lower ones were converged saddles that lead to the products, and those were at most 0.5 eV lower.", "As a test of the program alone, VASP made r²SCAN+rVV10 single points on the same structures for 1099 steps of smaller fragments without spin. Its barriers differed from our DFT code's by a mean 0.004 eV (0.6% of their mean size), and by at most 0.03."], "outcome": "The top is a saddle that was converged on DFT's forces, with a negative curvature along its mode. DFT relaxations from its two sides gave the structures before and after it. Those could stop at 0.05 eV/Å, so either may be a shelf and no true minimum.", "top_above_the_reactants_eV": {"rev-vdW-DF2": 0.78, "r²SCAN+rVV10": 0.86, "optB88-vdW": 0.79, "RPBE": 0.79, "range": "0.08 eV, 10% of their mean size (0.08 eV without RPBE)"}, "reaction_energy_eV": {"rev-vdW-DF2": -0.18, "r²SCAN+rVV10": -0.16, "optB88-vdW": -0.2, "RPBE": -0.17, "range": "0.04 eV, 23% of their mean size (0.04 eV without RPBE)", "signs": "agree"}, "rates": {"about": "By transition-state theory, at kT/h over the highest in free energy of the top and the two sides, with no tunnelling, diffusion or count of equivalent paths. Where two fragments meet, a constant is per site, and is to be multiplied by both coverages. The adsorbate's atoms vibrate harmonically on a rigid slab, with imaginary modes and those under 50 cm⁻¹ raised to that, which understates the entropy of what is loosely bound.", "°C": [200, 300, 400], "forward": {"rev-vdW-DF2_zero_point_change_to_the_top_eV": -0.05, "rev-vdW-DF2_prefactor_over_the_top_at_300_°C_per_s": "7.5e+12", "log10_rate_constant_per_s": {"rev-vdW-DF2": [5.0, 6.4, 7.4], "r²SCAN+rVV10": [4.2, 5.7, 6.8], "optB88-vdW": [5.0, 6.4, 7.4], "RPBE": [4.9, 6.3, 7.3], "range": [0.8, 0.7, 0.6], "range_without_RPBE": [0.8, 0.7, 0.6]}}, "backward": {"rev-vdW-DF2_zero_point_change_to_the_top_eV": -0.03, "rev-vdW-DF2_prefactor_over_the_top_at_300_°C_per_s": "9.3e+12", "log10_rate_constant_per_s": {"rev-vdW-DF2": [3.0, 4.8, 6.1], "r²SCAN+rVV10": [2.4, 4.3, 5.6], "optB88-vdW": [2.7, 4.5, 5.8], "RPBE": [3.0, 4.8, 6.0], "range": [0.6, 0.5, 0.5], "range_without_RPBE": [0.6, 0.5, 0.5]}}}, "in_rev-vdW-DF2": {"apart": {"CN*": "C to 4 Mo; N to 4 Mo", "C*": "C to 4 Mo", "N*": "N to 4 Mo"}, "along_the_path": {"before": {"eV_against_the_top_on_the_structures_mesh": -0.77, "parting_C1–N2_Å": 1.37, "bonded": "C to 4 Mo; N to 4 Mo"}, "top": {"eV_against_the_top_on_the_structures_mesh": 0.0, "parting_C1–N2_Å": 1.98, "bonded": "C to 4 Mo; N to 4 Mo"}, "after": {"eV_against_the_top_on_the_structures_mesh": -0.21, "parting_C1–N2_Å": 2.51, "bonded": "C to 4 Mo; N to 4 Mo"}}, "at_the_top": {"bonds_to_the_slab_Å": {"C1–Mo(s)": [2.0, 2.11, 2.21, 2.22], "N2–Mo(s)": [2.03, 2.05, 2.19, 2.2]}, "bader_charge_e": -2.08, "bader_charges_e": {"C1": -0.94, "N2": -1.14}, "work_function_eV": {"clean": 4.27, "with_it": 4.34}, "d_band_centre_of_the_bonded_atoms_when_clean_eV": -0.16, "largest_move_of_a_slab_atom_Å": 0.25, "wavenumbers_cm-1": "291i 278 408 431 480 522", "structure_Å": "C1 0.00 0.00 0.47; N2 -1.88 -0.61 0.43; Mo(s) -0.79 -0.73 -1.47; Mo(s) 0.99 1.44 -0.71; Mo(s) -1.56 1.53 0.08; Mo(s) 1.59 -1.17 0.10; Mo(s) -3.52 -0.14 -0.72; Mo(s) -2.36 -2.55 0.05"}}, "run_times": ["a search for a fragment's poses with the learned potential PET-MAD (86 atoms): 152 s on 16 vCPUs (Intel Xeon).", "a search for a step's saddles with the learned potential PET-MAD (86 atoms): 649 s on 16 vCPUs (AMD EPYC).", "rev-vdW-DF2 search for a saddle and its ends in our DFT code, with the learned potential PET-MAD choosing the steps (86 atoms): 335 s on 16 vCPUs (AMD EPYC).", "rev-vdW-DF2 relaxation of a slab in our DFT code (84 atoms): 71 s on 16 vCPUs (Intel Xeon).", "rev-vdW-DF2 single point on a slab in our DFT code, with a search for lower electronic states, 3 runs (84 to 86 atoms): 55 to 933 s each on 16 vCPUs (AMD EPYC, Intel Xeon).", "r²SCAN+rVV10 single point on a slab in our DFT code, with a search for lower electronic states, 2 runs (84 to 86 atoms): 183 to 636 s each on 16 vCPUs (AMD EPYC, Intel Xeon).", "optB88-vdW single point on a slab in our DFT code, with a search for lower electronic states, 2 runs (84 to 86 atoms): 81 to 88 s each on 16 vCPUs (AMD EPYC, Intel Xeon).", "RPBE single point on a slab in our DFT code, with a search for lower electronic states, 2 runs (84 to 86 atoms): 91 to 168 s each on 16 vCPUs (Intel Xeon).", "searches for saddles and their ends with a learned potential, and not DFT (86 atoms): 16 s on one shared H100.", "rev-vdW-DF2 force constants of an adsorbate by finite differences in our DFT code (86 atoms): 336 s on 16 vCPUs (Intel Xeon)."]}